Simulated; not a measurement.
{"formula": "Ba3SiN3", "space_group": "Cmce", "property": "plasma frequency and Fermi velocity", "method": {"name": "r²SCAN+rVV10", "program": "The DFT code and BoltzTraP2 26.3.1", "known_error": "In our tests on 28 metals, its plasma frequencies missed the measured ones by 13% in the median and were mostly too high, most of all in the magnets Fe and FeSn, at 1.7 and 2.6 times the measured."}, "notes": ["BoltzTraP2 interpolated the bands from 968 irreducible k-points. The sums over the Fermi surface are at 300 K, without spin–orbit coupling. The plasma frequency is Drude's, unscreened. All electrons are taken to have one mean free path λ, which isn't calculated. Correlations that make electrons heavier are left out."], "caution": "Some of these results are doubtful; see the notes after them.", "values": {"plasma_frequency_eV": 1.62, "rms_fermi_velocity_1e5_m_per_s": 3.92, "resistivity_times_mean_free_path_1e-16_ohm_m2": 75.6, "lowest_plasma_frequency_eV": 0.09, "highest_plasma_frequency_eV": 2.04, "resistivity_times_mean_free_path_along_best_axis_1e-16_ohm_m2": 48.3, "resistivity_times_mean_free_path_along_worst_axis_1e-16_ohm_m2": null}, "structure": {"cell": {"a": 23.003, "b": 6.605, "c": 9.42}, "sites": [["Ba", "8f", 0, 0.0837, 0.1715], ["Ba", "16g", 0.1496, 0.2406, 0.355], ["Si", "8d", 0.4473, 0, 0], ["N", "8f", 0, 0.1783, 0.4392], ["N", "16g", 0.0951, 0.1053, 0.6355]], "relaxed_in": "r²SCAN+rVV10", "starting_structure": "a calculated one from the Alexandria database"}, "ground_state": {"method": "r²SCAN+rVV10", "program": "dft", "energy_above_hull_meV_per_atom": 73, "magnetic_order": "none"}, "notes_on_the_results": {"notes": ["The plasma frequency is 2.04 eV along b, 1.91 along c and 0.09 along a, with a root mean square of 1.62. On their own k-mesh, these sums have 0.17 states per eV and atom at the Fermi level.", "The resistivity times λ is 48.3 × 10⁻¹⁶ Ω m² along b, 52.8 along c and 16000 along a, with a harmonic mean of 75.6. A product of over 999 isn't given as a value, since it is only rough, and the k-mesh's noise can make it far too low.", "A plasma frequency under 0.2 eV may be mostly the k-mesh's noise."]}, "run_times": {"this_property": ["r²SCAN+rVV10 single point with band energies, 9 runs (28 atoms, 72 k-points): from 24 s (bands at 30 k-points) to 2.1 min (bands at 968 k-points) on 16 vCPUs (AMD EPYC), summing to 9.1 min.", "BoltzTraP2, band interpolation and Boltzmann transport, 5 runs (28 atoms, 5 bands): from 2 s (30 irreducible k-points) to 5 s (968 irreducible k-points) on 4 vCPUs (Intel Xeon), summing to 14 s.", "Together these used 2.4 vCPU-hours."]}}